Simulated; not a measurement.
{"formula": "NaGaO2", "space_group": "Pna2_1", "property": "point defect", "of": {"defect": "Yb on Na's site"}, "method": {"name": "r²SCAN supercell at one k-point, searched from several starting structures in PBEsol, relaxed in VASP, given its energies by single points in our DFT code, corrected for its size, and set against HSE06's band edges", "program": "VASP 6.6.1 for the supercells' structures, with our DFT code for their energies, our DFT code for the band edges and the permittivity, and pydefect 0.10.1 for the correction", "known_error": "Levels of a 4f shell weren't checked against measurement, but in r²SCAN Eu's lay 1.1 and 2.9 eV nearer the valence band, in two crystals, than an empirical model of spectra puts them; formation energies were 0.5 eV off for Schottky and Frenkel pairs, nearly all in halides, and a like calculation of neutral oxygen vacancies was 0.8 eV off. All those tests but the oxygen vacancies' had VASP's energies for the supercells, and not our DFT code's. The cells weren't relaxed again in our DFT code, which would usually change the energies only slightly. A capture's relaxation and emission peak are more sensitive to that."}, "notes": ["Those differ slightly, which adds to the error of any difference between the runs, and can by itself fail a check.", "Charges from +2 to −1 were calculated, in a supercell of 64 atoms whose images lie 10.5 Å apart. There, at one mean-value k-point, away from Γ, VASP relaxed 13 defect structures with PBEsol, and then, with r²SCAN, the best at each charge that the defect held. A relaxation stops, often at its first step in the second functional, once it is predicted to gain under 4 meV more in the first or 8 meV in the second, and that gain is counted. One that runs out of steps may have up to 50 meV left. The size correction (after Kumagai and Oba) uses a static permittivity of 5.3 to 6.8 by axis.", "The remaining notes are on the crystal's structure and ground state.", "The gap in r²SCAN is typically 20 to 30% too narrow, by our tests."], "caution": "Some of these results are doubtful; see the notes after them.", "values": {"host_band_gap_eV": 4.66, "stable_charges": [2, 1, 0], "further_charges_may_be_stable": true, "transition_levels": [{"charges": "+2/+1", "above_valence_band_eV": 2.49, "below_conduction_band_eV": 2.17}, {"charges": "+1/0", "above_valence_band_eV": null, "below_conduction_band_eV": null}], "formation_energy_with_fermi_level_at_valence_band_top_eV": {"+2": -5.35, "+1": -2.87, "0": null}, "formation_energy_with_fermi_level_in_mid_gap_eV": -0.7, "growth_for_these_energies": {"favours_the_defect": "most", "chemical_potentials_from_elements_at_0_K_eV": {"Yb": -3.26, "Na": -1.03}, "in_equilibrium_with": ["elemental Ga", "solid Yb₂O₃ from the Materials Project", "solid Yb₃Ga₅O₁₂ from the Materials Project"]}, "unpaired_electrons": {"+2": 1, "+1": 0}, "capture_of_a_carrier": {"charge_before": 1, "captures": "hole", "zero_phonon_line_eV": 2.49, "relaxation_energy_eV": null, "mean_phonon_energy_meV": null, "huang_rhys_factor": null, "classical_barrier_to_nonradiative_capture_eV": null, "emission_peak_if_radiative_eV": null, "emission_width_at_300_K_eV": null}}, "structure": {"cell": {"a": 5.516, "b": 7.189, "c": 5.284}, "sites": [["Na", "4a", 0.0673, 0.1225, 0], ["Ga", "4a", 0.0639, 0.6262, 0.0159], ["O", "4a", 0.0398, 0.5888, 0.3617], ["O", "4a", 0.1124, 0.1632, 0.4353]], "relaxed_in": "r²SCAN", "starting_structure": "a measured one from the Crystallography Open Database"}, "ground_state": {"method": "r²SCAN", "program": "our DFT code", "energy_above_hull_meV_per_atom": 0, "magnetic_order": "none"}, "notes_on_the_results": {"notes": ["Aligned by the mean electrostatic potential, HSE06's valence-band top lies 0.76 eV below r²SCAN's, and its conduction-band bottom 0.34 eV above r²SCAN's, whose gap is 3.56 eV with the supercell's settings. Unless it is said below, a deep level stays put while those edges move, so its depth changes by that edge's shift.", "The formation energies and levels are from single points in our DFT code with r²SCAN, at the same k-point, on the structures that VASP relaxed: the perfect cell's and the defect's at charges of +2, +1 and −1. The elements' energies are our DFT code's too, as the chemical potentials are. The structures, the spins, the orbitals that decide which states count, the band masses and the relaxation that follows a capture are VASP's. So are r²SCAN's own gap and band edges above, and the energy by which the perfect crystal traps a carrier, which therefore compares only roughly with the energies here.", "The level (+1/0) isn't settled: at a charge of 0, not every starting structure settled in the search for a distortion that traps its electron. It isn't known whether the defect can turn negative.", "At a charge of +1, it has 5 O at 2.24 to 2.69 Å, where Na had 4 O at 2.28 to 2.33 Å. At a charge of +2, with one unpaired electron and 92% of the atoms' spin on one Yb, it has 5 O at 2.17 to 2.44 Å, where Na had 4 O at 2.28 to 2.33 Å.", "At a charge of +1 the defect can capture a hole from the valence-band top, which frees 2.49 eV. The energy that the atoms then give to phonons is uncertain, since before they move the captured carrier may lie partly in a band, so it isn't given, and nor is what follows from it. Any error in HSE06's gap passes into these energies. Transitions within Yb's own d or f shells weren't calculated. The hole is taken from its band's edge, though by this method it first traps itself in this crystal, by 0.68 eV, which would lower the zero-phonon line by as much.", "At a charge of +2 at least one starting structure didn't settle, or rearranged the whole cell, and is left out. Where Yb has a partly filled d or f shell, its levels are less sure, since r²SCAN misplaces such a shell. Spin–orbit coupling is left out, though it is strong in the f shell of Yb.", "These further numbers aren't settled. With a calculated band mass of 0.37 free-electron masses, a hydrogen-like model would bind the electron at a charge of 0 by roughly 0.13 eV.", "These numbers aren't settled, and are only for information. With the Fermi level at the valence-band top, the formation energy came out at 1.66 eV or less at a charge of 0. A bound isn't a run's energy, but that of the next charge with a weakly bound carrier added.", "With the Fermi level at the valence-band top, the formation energy is 6.85 eV at a charge of −1. By these runs that charge is never stable, and in a larger cell the defect may not keep it.", "O₂ is taken as no richer than at 1000 K and 1 bar, and all else is at 0 K. With the Fermi level less than 2.87 eV above the valence-band top its energy is below zero, so it would form until it had pushed the Fermi level back.", "Only the nearest neighbours are listed, so longer bonds may be left out. HSE06 often makes so wide a gap too narrow, by a few tenths of an eV or, in the widest, by over 2 eV, so levels may lie further from one edge or both than is given, and one just inside the true gap may be missed. The edges' error also passes into the formation energies of charged states, and of those with a shallow or localised carrier."]}, "run_times": {"this_property": ["Our DFT code, r²SCAN single point (16 atoms, 48 k-points): 7 s on 4 vCPUs (AMD EPYC).", "Our DFT code, HSE06 single point with band energies (16 atoms, 36 k-points, bands at 1 k-point): 28 s on 16 vCPUs (Intel Xeon).", "Our DFT code, r²SCAN single point with band energies (16 atoms, 96 k-points, bands at 4 k-points): 17 s on 4 vCPUs (Intel Xeon 6975P-C).", "Our DFT code, r²SCAN DFPT Γ-point phonons, permittivity and Born charges with their ground state (16 atoms, 48 k-points, further k-points of its own for the field's response): 1.7 min on 4 vCPUs (Intel Xeon 6975P-C).", "pydefect, finite-size charge corrections, 15 runs: 2 to 3 s each on 4 vCPUs, summing to 33 s.", "Our DFT code, r²SCAN single point, 4 runs (64 atoms, 1 k-point): from 43 s to 7.2 min (spin-polarised, charged cell) on 4 vCPUs (Intel Xeon), summing to 11 min.", "Its runs, timed or not, include those on the perfect crystal, and any on an element, but not those behind its hull of competing phases."]}}